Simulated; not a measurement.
{"material": "amorphous Si₁O₀.₄₄N₁.₀₄ on 4H-SiC", "family": "amorphous insulators on GaN and silicon carbide", "design": {"channel": "4H-SiC", "host": "Si", "guest": "Si", "share": 0.4, "nitrogen": 0.7}, "what": "one periodic stack of amorphous Si₁O₀.₄₄N₁.₀₄ and 4H-SiC(0001), with two interfaces", "formula": "C120H24N58O25Si170", "method": "Quenched from the melt with the learned potential PET-MAD, and partly relaxed in r²SCAN with the channel's inner planes held. The barriers use this stack's line-up, HSE06 edges for the channel, and dielectric-dependent PBE0 edges for the vibrating glass. The channel is two mirrored halves, whose backs are capped with hydrogen and face each other across a gap.", "check_against_measurements": {"summary": "Barriers for holes were compared with 18 photoemission values from three groups, mostly of simple oxides on GaN. A change of insulator within one group's values was 0.63 eV off, against 1.03 eV for predicting no change, but among the metal oxides alone it was hardly better than predicting no change. Barriers for electrons failed the same check (1.6 eV off, no better than no change), and oxynitrides, the interface's own dipole and the other properties are unchecked.", "properties": {"barrier for holes": {"bar": "missed, with an error in a change of 0.63 eV, where 0.5 was allowed and predicting no change gives 1.03", "least_change_taken_as_resolved": "0.65 eV"}}, "failed": {"barrier for electrons": "an error in a change of 1.63 eV, against a bar of 0.50 and 1.60 for predicting no change"}}, "known_limit": "Against 12 measured cases on GaN and SiC, ten of this method's conduction edges were within about 0.8 eV, as often high as low. MgO's was about 3 eV too low, and that of an oxide of Al and Ti 1.5 eV too high. So a change in the barrier for electrons between insulators was no better than predicting none.", "caveats": ["By our own rule, a cell is partly crystallised if its cations' strongest Bragg peak is over half a perfect crystal's. Glassy ones have 0.15 to 0.4 of it, and some lie between.", "The hybrid's gaps of these glasses can miss those of real films by about 2 eV either way. Silica's is 9.9 eV against a measured 8.9 (Afanas'ev and Stesmans, 2000), and MgO's barriers on GaN are 2.3 eV for holes and 0.1 for electrons, against a measured 1.2 and 2.8 (Supardan and colleagues, 2019)."], "quench_ps": 13.8, "partly_crystallised": false, "strongest_bragg_peak_of_the_cations": 0.165, "barriers_ev": {"electrons": 2.249, "holes": 0.402}, "r2scan_gap_at_one_k_point_ev": 1.128, "largest_force_left_ev_angstrom": 0.099, "structure_from_learned_potential": {"lattice_angstrom": [[9.228, 5.328, 0.0], [-9.228, 5.328, 0.0], [0.0, 0.0, 44.683]], "sites_fractional": [["Si", 0.0056, 0.5015, 0.6135], ["Si", 0.1711, 0.8384, 0.6121], ["Si", 0.0057, 0.0043, 0.6127], ["Si", 0.1693, 0.3317, 0.6108], ["Si", 0.3312, 0.6652, 0.6142], ["Si", 0.3364, 0.1694, 0.6099], ["Si", 0.5012, 0.5047, 0.6124], ["Si", 0.6624, 0.8317, 0.6131], ["Si", 0.5005, 0.0022, 0.611], ["Si", 0.6692, 0.34, 0.6144], ["Si", 0.8459, 0.6782, 0.614], ["Si", 0.8318, 0.1657, 0.6166], ["C", 0.1687, 0.6689, 0.5995], ["C", 0.3366, 0.0021, 0.5973], ["C", 0.1682, 0.1672, 0.5967], ["C", 0.3343, 0.5021, 0.5984], ["C", 0.499, 0.8324, 0.599], ["C", 0.504, 0.3394, 0.5991], ["C", 0.6724, 0.6705, 0.6004], ["C", 0.8323, 0.9996, 0.6013], ["C", 0.6701, 0.1716, 0.6001], ["C", 0.8385, 0.5054, 0.6009], ["C", 0.0054, 0.8388, 0.5979], ["C", 0.9985, 0.3308, 0.6004], ["Si", 0.1672, 0.667, 0.557], ["Si", 0.3336, 0.9999, 0.5559], ["Si", 0.1665, 0.1662, 0.5557], ["Si", 0.3334, 0.5004, 0.5565], ["Si", 0.4995, 0.8327, 0.5567], ["Si", 0.5009, 0.3346, 0.5567], ["Si", 0.6682, 0.6679, 0.5571], ["Si", 0.8327, 0.9999, 0.5575], ["Si", 0.6679, 0.1681, 0.5573], ["Si", 0.8344, 0.5011, 0.5575], ["Si", 0.0009, 0.8343, 0.5564], ["Si", 0.9987, 0.3321, 0.5573], ["C", 0.1667, 0.5, 0.543], ["C", 0.3333, 0.8333, 0.543], ["C", 0.1667, 1.0, 0.543], ["C", 0.3333, 0.3333, 0.543], ["C", 0.5, 0.6667, 0.543], ["C", 0.5, 0.1667, 0.543], ["C", 0.6667, 0.5, 0.543], ["C", 0.8333, 0.8333, 0.543], ["C", 0.6667, 1.0, 0.543], ["C", 0.8333, 0.3333, 0.543], ["C", 0.0, 0.6667, 0.543], ["C", 0.0, 0.1667, 0.543], ["Si", 0.1667, 0.5, 0.5006], ["Si", 0.3333, 0.8333, 0.5006], ["Si", 0.1667, 1.0, 0.5006], ["Si", 0.3333, 0.3333, 0.5006], ["Si", 0.5, 0.6667, 0.5006], ["Si", 0.5, 0.1667, 0.5006], ["Si", 0.6667, 0.5, 0.5006], ["Si", 0.8333, 0.8333, 0.5006], ["Si", 0.6667, 1.0, 0.5006], ["Si", 0.8333, 0.3333, 0.5006], ["Si", 0.0, 0.6667, 0.5006], ["Si", 0.0, 0.1667, 0.5006], ["C", 0.1667, 0.6667, 0.4865], ["C", 0.3333, 0.0, 0.4865], ["C", 0.1667, 0.1667, 0.4865], ["C", 0.3333, 0.5, 0.4865], ["C", 0.5, 0.8333, 0.4865], ["C", 0.5, 0.3333, 0.4865], ["C", 0.6667, 0.6667, 0.4865], ["C", 0.8333, 0.0, 0.4865], ["C", 0.6667, 0.1667, 0.4865], ["C", 0.8333, 0.5, 0.4865], ["C", 0.0, 0.8333, 0.4865], ["C", 0.0, 0.3333, 0.4865], ["Si", 0.1667, 0.6667, 0.4442], ["Si", 0.3333, 0.0, 0.4442], ["Si", 0.1667, 0.1667, 0.4442], ["Si", 0.3333, 0.5, 0.4442], ["Si", 0.5, 0.8333, 0.4442], ["Si", 0.5, 0.3333, 0.4442], ["Si", 0.6667, 0.6667, 0.4442], ["Si", 0.8333, 0.0, 0.4442], ["Si", 0.6667, 0.1667, 0.4442], ["Si", 0.8333, 0.5, 0.4442], ["Si", 0.0, 0.8333, 0.4442], ["Si", 0.0, 0.3333, 0.4442], ["C", 1.0, 0.5, 0.4303], ["C", 0.1667, 0.8333, 0.4303], ["C", 0.0, 0.0, 0.4303], ["C", 0.1667, 0.3333, 0.4303], ["C", 0.3333, 0.6667, 0.4303], ["C", 0.3333, 0.1667, 0.4303], ["C", 0.5, 0.5, 0.4303], ["C", 0.6667, 0.8333, 0.4303], ["C", 0.5, 1.0, 0.4303], ["C", 0.6667, 0.3333, 0.4303], ["C", 0.8333, 0.6667, 0.4303], ["C", 0.8333, 0.1667, 0.4303], ["Si", 1.0, 0.5, 0.3879], ["Si", 0.1667, 0.8333, 0.3879], ["Si", 0.0, 0.0, 0.3879], ["Si", 0.1667, 0.3333, 0.3879], ["Si", 0.3333, 0.6667, 0.3879], ["Si", 0.3333, 0.1667, 0.3879], ["Si", 0.5, 0.5, 0.3879], ["Si", 0.6667, 0.8333, 0.3879], ["Si", 0.5, 1.0, 0.3879], ["Si", 0.6667, 0.3333, 0.3879], ["Si", 0.8333, 0.6667, 0.3879], ["Si", 0.8333, 0.1667, 0.3879], ["C", 0.1667, 0.6667, 0.3738], ["C", 0.3333, 0.0, 0.3738], ["C", 0.1667, 0.1667, 0.3738], ["C", 0.3333, 0.5, 0.3738], ["C", 0.5, 0.8333, 0.3738], ["C", 0.5, 0.3333, 0.3738], ["C", 0.6667, 0.6667, 0.3738], ["C", 0.8333, 0.0, 0.3738], ["C", 0.6667, 0.1667, 0.3738], ["C", 0.8333, 0.5, 0.3738], ["C", 0.0, 0.8333, 0.3738], ["C", 0.0, 0.3333, 0.3738], ["H", 0.1667, 0.6667, 0.3498], ["H", 0.3333, 0.0, 0.3498], ["H", 0.1667, 0.1667, 0.3498], ["H", 0.3333, 0.5, 0.3498], ["H", 0.5, 0.8333, 0.3498], ["H", 0.5, 0.3333, 0.3498], ["H", 0.6667, 0.6667, 0.3498], ["H", 0.8333, 0.0, 0.3498], ["H", 0.6667, 0.1667, 0.3498], ["H", 0.8333, 0.5, 0.3498], ["H", 0.0, 0.8333, 0.3498], ["H", 0.0, 0.3333, 0.3498], ["Si", 0.9937, 0.4982, 0.0012], ["Si", 0.1576, 0.8276, 0.9997], ["Si", 0.9927, 0.993, 0.0016], ["Si", 0.1728, 0.3344, 0.9969], ["Si", 0.3237, 0.6686, 0.9996], ["Si", 0.3308, 0.1631, 0.999], ["Si", 0.4976, 0.5086, 0.9987], ["Si", 0.6664, 0.8373, 0.9983], ["Si", 0.5018, 0.0031, 0.9988], ["Si", 0.6615, 0.3327, 0.001], ["Si", 0.8305, 0.6617, 0.0011], ["Si", 0.8316, 0.1662, 0.9994], ["C", 0.1605, 0.6654, 0.015], ["C", 0.3305, 0.9962, 0.0125], ["C", 0.1636, 0.1638, 0.0123], ["C", 0.3303, 0.5037, 0.0133], ["C", 0.4975, 0.8335, 0.012], ["C", 0.4944, 0.336, 0.0132], ["C", 0.6662, 0.6699, 0.013], ["C", 0.83, 0.0006, 0.0148], ["C", 0.666, 0.1677, 0.0147], ["C", 0.8276, 0.4962, 0.0153], ["C", 0.9966, 0.8299, 0.0156], ["C", 0.0019, 0.3326, 0.0117], ["Si", 0.1658, 0.6666, 0.0568], ["Si", 0.3329, 0.9992, 0.0558], ["Si", 0.1665, 0.1666, 0.0557], ["Si", 0.3325, 0.5004, 0.0559], ["Si", 0.5, 0.8336, 0.0556], ["Si", 0.4988, 0.3342, 0.0559], ["Si", 0.6666, 0.6676, 0.056], ["Si", 0.8324, 0.9999, 0.0566], ["Si", 0.6666, 0.1667, 0.0565], ["Si", 0.8322, 0.4993, 0.057], ["Si", 0.9998, 0.8327, 0.057], ["Si", 0.0008, 0.333, 0.0555], ["C", 0.1667, 0.5, 0.0703], ["C", 0.3333, 0.8333, 0.0703], ["C", 0.1667, 1.0, 0.0703], ["C", 0.3333, 0.3333, 0.0703], ["C", 0.5, 0.6667, 0.0703], ["C", 0.5, 0.1667, 0.0703], ["C", 0.6667, 0.5, 0.0703], ["C", 0.8333, 0.8333, 0.0703], ["C", 0.6667, 1.0, 0.0703], ["C", 0.8333, 0.3333, 0.0703], ["C", 0.0, 0.6667, 0.0703], ["C", 0.0, 0.1667, 0.0703], ["Si", 0.1667, 0.5, 0.1127], ["Si", 0.3333, 0.8333, 0.1127], ["Si", 0.1667, 1.0, 0.1127], ["Si", 0.3333, 0.3333, 0.1127], ["Si", 0.5, 0.6667, 0.1127], ["Si", 0.5, 0.1667, 0.1127], ["Si", 0.6667, 0.5, 0.1127], ["Si", 0.8333, 0.8333, 0.1127], ["Si", 0.6667, 1.0, 0.1127], ["Si", 0.8333, 0.3333, 0.1127], ["Si", 0.0, 0.6667, 0.1127], ["Si", 0.0, 0.1667, 0.1127], ["C", 0.1667, 0.6667, 0.1268], ["C", 0.3333, 0.0, 0.1268], ["C", 0.1667, 0.1667, 0.1268], ["C", 0.3333, 0.5, 0.1268], ["C", 0.5, 0.8333, 0.1268], ["C", 0.5, 0.3333, 0.1268], ["C", 0.6667, 0.6667, 0.1268], ["C", 0.8333, 0.0, 0.1268], ["C", 0.6667, 0.1667, 0.1268], ["C", 0.8333, 0.5, 0.1268], ["C", 0.0, 0.8333, 0.1268], ["C", 0.0, 0.3333, 0.1268], ["Si", 0.1667, 0.6667, 0.1691], ["Si", 0.3333, 0.0, 0.1691], ["Si", 0.1667, 0.1667, 0.1691], ["Si", 0.3333, 0.5, 0.1691], ["Si", 0.5, 0.8333, 0.1691], ["Si", 0.5, 0.3333, 0.1691], ["Si", 0.6667, 0.6667, 0.1691], ["Si", 0.8333, 0.0, 0.1691], ["Si", 0.6667, 0.1667, 0.1691], ["Si", 0.8333, 0.5, 0.1691], ["Si", 0.0, 0.8333, 0.1691], ["Si", 0.0, 0.3333, 0.1691], ["C", 1.0, 0.5, 0.183], ["C", 0.1667, 0.8333, 0.183], ["C", 0.0, 0.0, 0.183], ["C", 0.1667, 0.3333, 0.183], ["C", 0.3333, 0.6667, 0.183], ["C", 0.3333, 0.1667, 0.183], ["C", 0.5, 0.5, 0.183], ["C", 0.6667, 0.8333, 0.183], ["C", 0.5, 1.0, 0.183], ["C", 0.6667, 0.3333, 0.183], ["C", 0.8333, 0.6667, 0.183], ["C", 0.8333, 0.1667, 0.183], ["Si", 1.0, 0.5, 0.2254], ["Si", 0.1667, 0.8333, 0.2254], ["Si", 0.0, 0.0, 0.2254], ["Si", 0.1667, 0.3333, 0.2254], ["Si", 0.3333, 0.6667, 0.2254], ["Si", 0.3333, 0.1667, 0.2254], ["Si", 0.5, 0.5, 0.2254], ["Si", 0.6667, 0.8333, 0.2254], ["Si", 0.5, 1.0, 0.2254], ["Si", 0.6667, 0.3333, 0.2254], ["Si", 0.8333, 0.6667, 0.2254], ["Si", 0.8333, 0.1667, 0.2254], ["C", 0.1667, 0.6667, 0.2395], ["C", 0.3333, 0.0, 0.2395], ["C", 0.1667, 0.1667, 0.2395], ["C", 0.3333, 0.5, 0.2395], ["C", 0.5, 0.8333, 0.2395], ["C", 0.5, 0.3333, 0.2395], ["C", 0.6667, 0.6667, 0.2395], ["C", 0.8333, 0.0, 0.2395], ["C", 0.6667, 0.1667, 0.2395], ["C", 0.8333, 0.5, 0.2395], ["C", 0.0, 0.8333, 0.2395], ["C", 0.0, 0.3333, 0.2395], ["H", 0.1667, 0.6667, 0.2635], ["H", 0.3333, 0.0, 0.2635], ["H", 0.1667, 0.1667, 0.2635], ["H", 0.3333, 0.5, 0.2635], ["H", 0.5, 0.8333, 0.2635], ["H", 0.5, 0.3333, 0.2635], ["H", 0.6667, 0.6667, 0.2635], ["H", 0.8333, 0.0, 0.2635], ["H", 0.6667, 0.1667, 0.2635], ["H", 0.8333, 0.5, 0.2635], ["H", 0.0, 0.8333, 0.2635], ["H", 0.0, 0.3333, 0.2635], ["Si", 0.2659, 0.8317, 0.8265], ["N", 0.0498, 0.931, 0.7672], ["O", 0.8183, 0.1502, 0.9626], ["N", 0.6723, 0.0364, 0.9071], ["Si", 0.8223, 0.7959, 0.8205], ["Si", 0.2947, 0.524, 0.8783], ["Si", 0.7231, 0.9404, 0.8832], ["N", 0.0236, 0.8552, 0.7043], ["N", 0.9521, 0.9785, 0.8186], ["Si", 0.3675, 0.1982, 0.7126], ["N", 0.075, 0.2132, 0.7731], ["N", 0.5093, 0.0362, 0.7507], ["N", 0.5317, 0.3393, 0.7047], ["N", 0.4899, 0.9974, 0.6499], ["N", 0.1278, 0.4828, 0.8663], ["Si", 0.086, 0.37, 0.8359], ["N", 0.1793, 0.8599, 0.651], ["Si", 0.9843, 0.1077, 0.8447], ["Si", 0.6312, 0.9848, 0.6658], ["Si", 0.3412, 0.3458, 0.8397], ["N", 0.0669, 0.6292, 0.9144], ["N", 0.6637, 0.952, 0.8492], ["N", 0.1416, 0.7161, 0.8009], ["N", 0.1791, 0.4625, 0.8031], ["N", 0.4201, 0.2588, 0.8571], ["N", 0.8787, 0.705, 0.797], ["N", 0.7976, 0.7147, 0.8533], ["O", 0.9706, 0.9617, 0.9657], ["O", 0.6722, 0.3586, 0.6507], ["Si", 0.0143, 0.9701, 0.9002], ["N", 0.3207, 0.5813, 0.9143], ["O", 0.1735, 0.307, 0.6467], ["O", 0.6192, 0.8225, 0.653], ["N", 0.913, 0.2206, 0.8346], ["Si", 0.4535, 0.1289, 0.8422], ["N", 0.8001, 0.1323, 0.6552], ["N", 0.2593, 0.6357, 0.7544], ["O", 0.636, 0.7706, 0.8934], ["O", 0.978, 0.51, 0.9652], ["O", 0.4969, 0.543, 0.9622], ["Si", 0.5284, 0.9174, 0.7283], ["O", 0.9331, 0.6387, 0.7495], ["N", 0.8381, 0.666, 0.9621], ["N", 0.5368, 0.2141, 0.9106], ["N", 0.0909, 0.6377, 0.702], ["Si", 0.9887, 0.0333, 0.7823], ["O", 0.7679, 0.7496, 0.7444], ["O", 0.6434, 0.3199, 0.9646], ["N", 0.3744, 0.3527, 0.9154], ["N", 0.5455, 0.7938, 0.7501], ["Si", 0.4733, 0.6386, 0.6695], ["O", 0.3232, 0.8476, 0.9164], ["O", 0.2979, 0.6707, 0.9632], ["O", 0.1953, 0.4629, 0.693], ["Si", 0.8319, 0.8198, 0.95], ["N", 0.2154, 0.34, 0.959], ["N", 0.8945, 0.5107, 0.8551], ["N", 0.6408, 0.201, 0.8529], ["O", 0.3505, 0.0467, 0.697], ["Si", 0.0518, 0.7749, 0.7779], ["O", 0.8844, 0.721, 0.65], ["Si", 0.2577, 0.8865, 0.8869], ["Si", 0.0263, 0.8625, 0.6658], ["N", 0.3006, 0.1267, 0.7467], ["Si", 0.7305, 0.13, 0.835], ["Si", 0.2466, 0.6819, 0.929], ["Si", 0.2306, 0.7326, 0.7281], ["Si", 0.3426, 0.0107, 0.6618], ["O", 0.8121, 0.2507, 0.7611], ["N", 0.5065, 0.6023, 0.7052], ["N", 0.3434, 0.1554, 0.96], ["Si", 0.6012, 0.5142, 0.7192], ["Si", 0.9495, 0.6663, 0.7115], ["N", 0.6691, 0.7838, 0.8016], ["Si", 0.6466, 0.1534, 0.7741], ["Si", 0.6923, 0.3847, 0.6867], ["N", 0.3309, 0.1588, 0.6479], ["N", 0.3731, 0.3548, 0.8004], ["O", 0.1459, 0.9483, 0.8884], ["Si", 0.9207, 0.1859, 0.7535], ["N", 0.386, 0.7802, 0.7086], ["N", 0.1547, 0.253, 0.8425], ["N", 0.3249, 0.6468, 0.6532], ["Si", 0.4993, 0.3414, 0.8926], ["Si", 0.1697, 0.3314, 0.7153], ["N", 0.8757, 0.8077, 0.9138], ["N", 0.2976, 0.4275, 0.7435], ["Si", 0.1453, 0.9597, 0.7352], ["Si", 0.4022, 0.6332, 0.7341], ["Si", 0.3889, 0.0698, 0.7722], ["O", 0.1045, 0.1089, 0.9214], ["N", 0.6478, 0.0472, 0.8019], ["Si", 0.5775, 0.1094, 0.8879], ["O", 0.0262, 0.5025, 0.65], ["N", 0.7704, 0.5588, 0.7012], ["Si", 0.7318, 0.6907, 0.8888], ["O", 0.1279, 0.7969, 0.9631], ["N", 0.0315, 0.0156, 0.6516], ["Si", 0.2402, 0.3651, 0.7799], ["N", 0.9758, 0.2323, 0.7167], ["O", 0.7878, 0.3142, 0.6975], ["N", 0.2233, 0.217, 0.6987], ["N", 0.3418, 0.0097, 0.8122], ["Si", 0.1877, 0.1758, 0.662], ["N", 0.4032, 0.509, 0.8556], ["N", 0.838, 0.0081, 0.7618], ["N", 0.5283, 0.0274, 0.9599], ["Si", 0.234, 0.6315, 0.791], ["Si", 0.8265, 0.186, 0.6939], ["Si", 0.7848, 0.6345, 0.7658], ["N", 0.6882, 0.8575, 0.9585], ["Si", 0.249, 0.2177, 0.9392], ["Si", 0.0452, 0.587, 0.8739], ["N", 0.6539, 0.5047, 0.886], ["Si", 0.3609, 0.4775, 0.9385], ["O", 0.3927, 0.7733, 0.8139], ["N", 0.5459, 0.2313, 0.785], ["Si", 0.5829, 0.8727, 0.816], ["Si", 0.9873, 0.6499, 0.9475], ["Si", 0.5106, 0.177, 0.948], ["N", 0.6171, 0.4944, 0.759], ["Si", 0.1591, 0.5718, 0.6744], ["Si", 0.7531, 0.5303, 0.8511], ["O", 0.6502, 0.4641, 0.8203], ["N", 0.2014, 0.8471, 0.7486], ["O", 0.5057, 0.5315, 0.6488], ["N", 0.1862, 0.7571, 0.8599], ["Si", 0.7043, 0.8362, 0.7641], ["N", 0.6677, 0.0183, 0.7027], ["N", 0.4142, 0.9998, 0.8695], ["Si", 0.676, 0.0138, 0.946], ["N", 0.9129, 0.0172, 0.8777], ["Si", 0.5447, 0.3879, 0.7914]]}, "structure_after_r2scan": {"lattice_angstrom": [[9.228, 5.328, 0.0], [-9.228, 5.328, 0.0], [0.0, 0.0, 44.683]], "sites_fractional": [["Si", 0.0055, 0.5009, 0.614], ["Si", 0.1703, 0.8375, 0.6126], ["Si", 0.0055, 0.0041, 0.6131], ["Si", 0.1696, 0.3313, 0.6111], ["Si", 0.3309, 0.6638, 0.6144], ["Si", 0.337, 0.1693, 0.6104], ["Si", 0.5011, 0.5041, 0.6127], ["Si", 0.6624, 0.8313, 0.6134], ["Si", 0.5004, 0.0015, 0.6114], ["Si", 0.6695, 0.3394, 0.6147], ["Si", 0.8449, 0.6776, 0.6143], ["Si", 0.8317, 0.1652, 0.6168], ["C", 0.1685, 0.6684, 0.5997], ["C", 0.3364, 0.0014, 0.5975], ["C", 0.1685, 0.167, 0.5969], ["C", 0.3343, 0.5012, 0.5985], ["C", 0.4991, 0.8319, 0.5991], ["C", 0.5045, 0.339, 0.5993], ["C", 0.6719, 0.6701, 0.6005], ["C", 0.8325, 0.9994, 0.6013], ["C", 0.6698, 0.1711, 0.6003], ["C", 0.8385, 0.5049, 0.6012], ["C", 0.005, 0.8384, 0.5981], ["C", 0.9992, 0.3309, 0.6006], ["Si", 0.1672, 0.6669, 0.5572], ["Si", 0.3336, 0.9998, 0.5561], ["Si", 0.1666, 0.1661, 0.5559], ["Si", 0.3334, 0.5002, 0.5567], ["Si", 0.4994, 0.8325, 0.5569], ["Si", 0.501, 0.3346, 0.5569], ["Si", 0.6681, 0.6678, 0.5573], ["Si", 0.8328, 0.9997, 0.5577], ["Si", 0.6678, 0.1681, 0.5575], ["Si", 0.8344, 0.5011, 0.5578], ["Si", 0.001, 0.8343, 0.5566], ["Si", 0.9987, 0.3321, 0.5575], ["C", 0.1667, 0.5, 0.543], ["C", 0.3333, 0.8333, 0.543], ["C", 0.1667, 1.0, 0.543], ["C", 0.3333, 0.3333, 0.543], ["C", 0.5, 0.6667, 0.543], ["C", 0.5, 0.1667, 0.543], ["C", 0.6667, 0.5, 0.543], ["C", 0.8333, 0.8333, 0.543], ["C", 0.6667, 1.0, 0.543], ["C", 0.8333, 0.3333, 0.543], ["C", 0.0, 0.6667, 0.543], ["C", 0.0, 0.1667, 0.543], ["Si", 0.1667, 0.5, 0.5006], ["Si", 0.3333, 0.8333, 0.5006], ["Si", 0.1667, 1.0, 0.5006], ["Si", 0.3333, 0.3333, 0.5006], ["Si", 0.5, 0.6667, 0.5006], ["Si", 0.5, 0.1667, 0.5006], ["Si", 0.6667, 0.5, 0.5006], ["Si", 0.8333, 0.8333, 0.5006], ["Si", 0.6667, 1.0, 0.5006], ["Si", 0.8333, 0.3333, 0.5006], ["Si", 0.0, 0.6667, 0.5006], ["Si", 0.0, 0.1667, 0.5006], ["C", 0.1667, 0.6667, 0.4865], ["C", 0.3333, 0.0, 0.4865], ["C", 0.1667, 0.1667, 0.4865], ["C", 0.3333, 0.5, 0.4865], ["C", 0.5, 0.8333, 0.4865], ["C", 0.5, 0.3333, 0.4865], ["C", 0.6667, 0.6667, 0.4865], ["C", 0.8333, 0.0, 0.4865], ["C", 0.6667, 0.1667, 0.4865], ["C", 0.8333, 0.5, 0.4865], ["C", 0.0, 0.8333, 0.4865], ["C", 0.0, 0.3333, 0.4865], ["Si", 0.1667, 0.6667, 0.4442], ["Si", 0.3333, 0.0, 0.4442], ["Si", 0.1667, 0.1667, 0.4442], ["Si", 0.3333, 0.5, 0.4442], ["Si", 0.5, 0.8333, 0.4442], ["Si", 0.5, 0.3333, 0.4442], ["Si", 0.6667, 0.6667, 0.4442], ["Si", 0.8333, 0.0, 0.4442], ["Si", 0.6667, 0.1667, 0.4442], ["Si", 0.8333, 0.5, 0.4442], ["Si", 0.0, 0.8333, 0.4442], ["Si", 0.0, 0.3333, 0.4442], ["C", 1.0, 0.5, 0.4303], ["C", 0.1667, 0.8333, 0.4303], ["C", 0.0, 0.0, 0.4303], ["C", 0.1667, 0.3333, 0.4303], ["C", 0.3333, 0.6667, 0.4303], ["C", 0.3333, 0.1667, 0.4303], ["C", 0.5, 0.5, 0.4303], ["C", 0.6667, 0.8333, 0.4303], ["C", 0.5, 1.0, 0.4303], ["C", 0.6667, 0.3333, 0.4303], ["C", 0.8333, 0.6667, 0.4303], ["C", 0.8333, 0.1667, 0.4303], ["Si", 1.0, 0.5, 0.3879], ["Si", 0.1667, 0.8333, 0.3879], ["Si", 0.0, 0.0, 0.3879], ["Si", 0.1667, 0.3333, 0.3879], ["Si", 0.3333, 0.6667, 0.3879], ["Si", 0.3333, 0.1667, 0.3879], ["Si", 0.5, 0.5, 0.3879], ["Si", 0.6667, 0.8333, 0.3879], ["Si", 0.5, 1.0, 0.3879], ["Si", 0.6667, 0.3333, 0.3879], ["Si", 0.8333, 0.6667, 0.3879], ["Si", 0.8333, 0.1667, 0.3879], ["C", 0.1667, 0.6667, 0.3738], ["C", 0.3333, 0.0, 0.3738], ["C", 0.1667, 0.1667, 0.3738], ["C", 0.3333, 0.5, 0.3738], ["C", 0.5, 0.8333, 0.3738], ["C", 0.5, 0.3333, 0.3738], ["C", 0.6667, 0.6667, 0.3738], ["C", 0.8333, 0.0, 0.3738], ["C", 0.6667, 0.1667, 0.3738], ["C", 0.8333, 0.5, 0.3738], ["C", 0.0, 0.8333, 0.3738], ["C", 0.0, 0.3333, 0.3738], ["H", 0.1667, 0.6667, 0.3498], ["H", 0.3333, 0.0, 0.3498], ["H", 0.1667, 0.1667, 0.3498], ["H", 0.3333, 0.5, 0.3498], ["H", 0.5, 0.8333, 0.3498], ["H", 0.5, 0.3333, 0.3498], ["H", 0.6667, 0.6667, 0.3498], ["H", 0.8333, 0.0, 0.3498], ["H", 0.6667, 0.1667, 0.3498], ["H", 0.8333, 0.5, 0.3498], ["H", 0.0, 0.8333, 0.3498], ["H", 0.0, 0.3333, 0.3498], ["Si", 0.9937, 0.4969, 0.0015], ["Si", 0.1578, 0.8262, 0.0001], ["Si", 0.9926, 0.9918, 0.0018], ["Si", 0.1729, 0.3327, 0.9973], ["Si", 0.3234, 0.6666, 1.0], ["Si", 0.331, 0.1619, 0.9992], ["Si", 0.4974, 0.5069, 0.9991], ["Si", 0.6665, 0.8356, 0.9987], ["Si", 0.5017, 0.0014, 0.9992], ["Si", 0.6614, 0.331, 0.0014], ["Si", 0.8309, 0.6605, 0.0013], ["Si", 0.8312, 0.1647, 0.9997], ["C", 0.1607, 0.6639, 0.0153], ["C", 0.3307, 0.9951, 0.0128], ["C", 0.1635, 0.1622, 0.0127], ["C", 0.3302, 0.5023, 0.0136], ["C", 0.4972, 0.8317, 0.0123], ["C", 0.4947, 0.3352, 0.0135], ["C", 0.6662, 0.6682, 0.0133], ["C", 0.8303, 0.9996, 0.015], ["C", 0.6661, 0.1665, 0.0149], ["C", 0.8275, 0.4948, 0.0154], ["C", 0.9968, 0.8292, 0.0158], ["C", 0.0017, 0.3314, 0.0117], ["Si", 0.1657, 0.6663, 0.0568], ["Si", 0.3328, 0.9988, 0.0557], ["Si", 0.1662, 0.1661, 0.0557], ["Si", 0.3324, 0.5003, 0.0559], ["Si", 0.4999, 0.8333, 0.0556], ["Si", 0.4988, 0.3341, 0.0559], ["Si", 0.6667, 0.6674, 0.056], ["Si", 0.8324, 0.9998, 0.0565], ["Si", 0.6668, 0.1666, 0.0565], ["Si", 0.8321, 0.499, 0.0569], ["Si", 0.9998, 0.8325, 0.0569], ["Si", 0.0007, 0.3327, 0.0554], ["C", 0.1667, 0.5, 0.0703], ["C", 0.3333, 0.8333, 0.0703], ["C", 0.1667, 1.0, 0.0703], ["C", 0.3333, 0.3333, 0.0703], ["C", 0.5, 0.6667, 0.0703], ["C", 0.5, 0.1667, 0.0703], ["C", 0.6667, 0.5, 0.0703], ["C", 0.8333, 0.8333, 0.0703], ["C", 0.6667, 1.0, 0.0703], ["C", 0.8333, 0.3333, 0.0703], ["C", 0.0, 0.6667, 0.0703], ["C", 0.0, 0.1667, 0.0703], ["Si", 0.1667, 0.5, 0.1127], ["Si", 0.3333, 0.8333, 0.1127], ["Si", 0.1667, 1.0, 0.1127], ["Si", 0.3333, 0.3333, 0.1127], ["Si", 0.5, 0.6667, 0.1127], ["Si", 0.5, 0.1667, 0.1127], ["Si", 0.6667, 0.5, 0.1127], ["Si", 0.8333, 0.8333, 0.1127], ["Si", 0.6667, 1.0, 0.1127], ["Si", 0.8333, 0.3333, 0.1127], ["Si", 0.0, 0.6667, 0.1127], ["Si", 0.0, 0.1667, 0.1127], ["C", 0.1667, 0.6667, 0.1268], ["C", 0.3333, 0.0, 0.1268], ["C", 0.1667, 0.1667, 0.1268], ["C", 0.3333, 0.5, 0.1268], ["C", 0.5, 0.8333, 0.1268], ["C", 0.5, 0.3333, 0.1268], ["C", 0.6667, 0.6667, 0.1268], ["C", 0.8333, 0.0, 0.1268], ["C", 0.6667, 0.1667, 0.1268], ["C", 0.8333, 0.5, 0.1268], ["C", 0.0, 0.8333, 0.1268], ["C", 0.0, 0.3333, 0.1268], ["Si", 0.1667, 0.6667, 0.1691], ["Si", 0.3333, 0.0, 0.1691], ["Si", 0.1667, 0.1667, 0.1691], ["Si", 0.3333, 0.5, 0.1691], ["Si", 0.5, 0.8333, 0.1691], ["Si", 0.5, 0.3333, 0.1691], ["Si", 0.6667, 0.6667, 0.1691], ["Si", 0.8333, 0.0, 0.1691], ["Si", 0.6667, 0.1667, 0.1691], ["Si", 0.8333, 0.5, 0.1691], ["Si", 0.0, 0.8333, 0.1691], ["Si", 0.0, 0.3333, 0.1691], ["C", 1.0, 0.5, 0.183], ["C", 0.1667, 0.8333, 0.183], ["C", 0.0, 0.0, 0.183], ["C", 0.1667, 0.3333, 0.183], ["C", 0.3333, 0.6667, 0.183], ["C", 0.3333, 0.1667, 0.183], ["C", 0.5, 0.5, 0.183], ["C", 0.6667, 0.8333, 0.183], ["C", 0.5, 1.0, 0.183], ["C", 0.6667, 0.3333, 0.183], ["C", 0.8333, 0.6667, 0.183], ["C", 0.8333, 0.1667, 0.183], ["Si", 1.0, 0.5, 0.2254], ["Si", 0.1667, 0.8333, 0.2254], ["Si", 0.0, 0.0, 0.2254], ["Si", 0.1667, 0.3333, 0.2254], ["Si", 0.3333, 0.6667, 0.2254], ["Si", 0.3333, 0.1667, 0.2254], ["Si", 0.5, 0.5, 0.2254], ["Si", 0.6667, 0.8333, 0.2254], ["Si", 0.5, 1.0, 0.2254], ["Si", 0.6667, 0.3333, 0.2254], ["Si", 0.8333, 0.6667, 0.2254], ["Si", 0.8333, 0.1667, 0.2254], ["C", 0.1667, 0.6667, 0.2395], ["C", 0.3333, 0.0, 0.2395], ["C", 0.1667, 0.1667, 0.2395], ["C", 0.3333, 0.5, 0.2395], ["C", 0.5, 0.8333, 0.2395], ["C", 0.5, 0.3333, 0.2395], ["C", 0.6667, 0.6667, 0.2395], ["C", 0.8333, 0.0, 0.2395], ["C", 0.6667, 0.1667, 0.2395], ["C", 0.8333, 0.5, 0.2395], ["C", 0.0, 0.8333, 0.2395], ["C", 0.0, 0.3333, 0.2395], ["H", 0.1667, 0.6667, 0.2635], ["H", 0.3333, 0.0, 0.2635], ["H", 0.1667, 0.1667, 0.2635], ["H", 0.3333, 0.5, 0.2635], ["H", 0.5, 0.8333, 0.2635], ["H", 0.5, 0.3333, 0.2635], ["H", 0.6667, 0.6667, 0.2635], ["H", 0.8333, 0.0, 0.2635], ["H", 0.6667, 0.1667, 0.2635], ["H", 0.8333, 0.5, 0.2635], ["H", 0.0, 0.8333, 0.2635], ["H", 0.0, 0.3333, 0.2635], ["Si", 0.2667, 0.8295, 0.8268], ["N", 0.0507, 0.929, 0.7677], ["O", 0.8171, 0.147, 0.963], ["N", 0.6724, 0.0331, 0.9073], ["Si", 0.8245, 0.7933, 0.8206], ["Si", 0.2947, 0.5194, 0.8789], ["Si", 0.7238, 0.9374, 0.8834], ["N", 0.0228, 0.8525, 0.7045], ["N", 0.9542, 0.9764, 0.8191], ["Si", 0.3671, 0.1952, 0.713], ["N", 0.0754, 0.2114, 0.7734], ["N", 0.5102, 0.0332, 0.751], ["N", 0.5315, 0.3371, 0.7052], ["N", 0.4888, 0.9953, 0.6503], ["N", 0.1285, 0.479, 0.8672], ["Si", 0.0853, 0.3676, 0.8364], ["N", 0.1779, 0.8595, 0.6514], ["Si", 0.9853, 0.1057, 0.8451], ["Si", 0.6305, 0.983, 0.6662], ["Si", 0.3417, 0.3438, 0.8402], ["N", 0.0671, 0.6266, 0.9148], ["N", 0.6635, 0.949, 0.8495], ["N", 0.1427, 0.7143, 0.8011], ["N", 0.1804, 0.4604, 0.8036], ["N", 0.4193, 0.2557, 0.8577], ["N", 0.8795, 0.7018, 0.7969], ["N", 0.801, 0.712, 0.8534], ["O", 0.9693, 0.9589, 0.966], ["O", 0.6716, 0.3558, 0.651], ["Si", 0.0151, 0.9671, 0.9002], ["N", 0.3206, 0.5778, 0.9148], ["O", 0.1748, 0.3066, 0.647], ["O", 0.6195, 0.8221, 0.653], ["N", 0.9127, 0.2171, 0.8356], ["Si", 0.4526, 0.1257, 0.8426], ["N", 0.7994, 0.1303, 0.6554], ["N", 0.2604, 0.6343, 0.7547], ["O", 0.6378, 0.7672, 0.8936], ["O", 0.9776, 0.5086, 0.9656], ["O", 0.4973, 0.5433, 0.9628], ["Si", 0.5289, 0.9142, 0.7287], ["O", 0.9322, 0.6349, 0.7494], ["N", 0.8385, 0.6648, 0.9624], ["N", 0.5378, 0.2116, 0.9109], ["N", 0.0906, 0.6343, 0.7022], ["Si", 0.99, 0.0312, 0.7827], ["O", 0.7682, 0.7465, 0.7446], ["O", 0.6417, 0.3166, 0.9651], ["N", 0.377, 0.3508, 0.9161], ["N", 0.5456, 0.79, 0.7504], ["Si", 0.4708, 0.6355, 0.6701], ["O", 0.3238, 0.8438, 0.9168], ["O", 0.2971, 0.6675, 0.9636], ["O", 0.1954, 0.4616, 0.6936], ["Si", 0.8316, 0.8178, 0.95], ["N", 0.2187, 0.3373, 0.9597], ["N", 0.8944, 0.5046, 0.8555], ["N", 0.6397, 0.1973, 0.8531], ["O", 0.3514, 0.0447, 0.6972], ["Si", 0.0514, 0.7707, 0.7779], ["O", 0.8824, 0.7201, 0.6502], ["Si", 0.2579, 0.8817, 0.8871], ["Si", 0.0244, 0.8613, 0.6662], ["N", 0.3009, 0.1227, 0.7469], ["Si", 0.7299, 0.1268, 0.8353], ["Si", 0.2461, 0.6782, 0.9294], ["Si", 0.2303, 0.7288, 0.7283], ["Si", 0.3418, 0.0092, 0.6621], ["O", 0.8141, 0.248, 0.7618], ["N", 0.506, 0.5996, 0.7054], ["N", 0.3439, 0.1529, 0.9604], ["Si", 0.6011, 0.5123, 0.7197], ["Si", 0.9494, 0.6639, 0.7117], ["N", 0.6707, 0.7812, 0.8019], ["Si", 0.6474, 0.1502, 0.7743], ["Si", 0.6913, 0.3821, 0.6871], ["N", 0.3302, 0.1569, 0.6484], ["N", 0.3735, 0.3527, 0.8009], ["O", 0.1458, 0.9428, 0.889], ["Si", 0.9213, 0.1823, 0.7538], ["N", 0.3866, 0.7772, 0.7089], ["N", 0.1552, 0.2518, 0.8433], ["N", 0.3237, 0.6445, 0.6535], ["Si", 0.501, 0.3392, 0.8927], ["Si", 0.1704, 0.3296, 0.7159], ["N", 0.8767, 0.8052, 0.914], ["N", 0.2983, 0.426, 0.7439], ["Si", 0.144, 0.9559, 0.7357], ["Si", 0.402, 0.63, 0.7343], ["Si", 0.3903, 0.0678, 0.7727], ["O", 0.1052, 0.1049, 0.9219], ["N", 0.6477, 0.0438, 0.8022], ["Si", 0.5775, 0.1062, 0.8881], ["O", 0.0254, 0.4994, 0.6504], ["N", 0.7702, 0.5554, 0.7016], ["Si", 0.7345, 0.6884, 0.8886], ["O", 0.1277, 0.7938, 0.9637], ["N", 0.0317, 0.0154, 0.652], ["Si", 0.241, 0.3632, 0.7803], ["N", 0.9761, 0.2301, 0.717], ["O", 0.7858, 0.3105, 0.6979], ["N", 0.2228, 0.2144, 0.6992], ["N", 0.3424, 0.007, 0.8126], ["Si", 0.1878, 0.1748, 0.6624], ["N", 0.4049, 0.5062, 0.8565], ["N", 0.8387, 0.0052, 0.7622], ["N", 0.5286, 0.0254, 0.9604], ["Si", 0.2332, 0.6284, 0.7913], ["Si", 0.8268, 0.184, 0.6941], ["Si", 0.7843, 0.6308, 0.766], ["N", 0.6886, 0.8559, 0.9589], ["Si", 0.2502, 0.2151, 0.9392], ["Si", 0.0455, 0.5834, 0.874], ["N", 0.6562, 0.5024, 0.8862], ["Si", 0.3623, 0.475, 0.9388], ["O", 0.3936, 0.7703, 0.8144], ["N", 0.5471, 0.2285, 0.7854], ["Si", 0.5846, 0.8701, 0.8162], ["Si", 0.987, 0.6481, 0.9477], ["Si", 0.5106, 0.174, 0.9481], ["N", 0.6165, 0.4916, 0.7594], ["Si", 0.1588, 0.5696, 0.6747], ["Si", 0.7548, 0.5269, 0.8511], ["O", 0.651, 0.4612, 0.8206], ["N", 0.1985, 0.8416, 0.7485], ["O", 0.5045, 0.5306, 0.6489], ["N", 0.1875, 0.753, 0.8602], ["Si", 0.7047, 0.8331, 0.7643], ["N", 0.6689, 0.0157, 0.703], ["N", 0.4136, 0.9971, 0.87], ["Si", 0.6754, 0.0111, 0.9462], ["N", 0.9132, 0.0142, 0.878], ["Si", 0.5448, 0.3845, 0.7919]]}, "definitions": "The barrier for holes is the channel's valence edge less the insulator's, and that for electrons is the insulator's conduction edge less the channel's. By our own rule, the glass's valence edge passes over one filled level for every 20 anions, which in oxides usually puts it 0.2 to 0.7 eV under the highest, and with nitrogen can put it further. Its conduction edge passes over up to as many empty levels that are spread over fewer than ten atoms.", "run_times": ["r²SCAN and HSE06 on the channel's crystal (8 atoms): 8 s on 16 vCPUs (Intel Xeon).", "melt, quench and vibrations of the glass with PET-MAD, 6 runs (129 atoms): 2,822 to 3,154 s each on 4 vCPUs (AMD EPYC).", "r²SCAN relaxation of the glass in the DFT code, 5 runs (129 atoms): 83 to 142 s each on 16 vCPUs (AMD EPYC, Intel Xeon).", "levels of the glass in the DFT code, once with HSE06 and twice with dielectric-dependent PBE0, 5 runs (129 atoms): 141 to 441 s each on 16 vCPUs (AMD EPYC, Intel Xeon).", "r²SCAN relaxation of the glass in the DFT code, with no result: 363 s on 16 vCPUs (Intel Xeon).", "melt and quench of the insulator on the channel with PET-MAD, 10 runs (301 atoms): 1,222 to 1,950 s each on 16 vCPUs (AMD EPYC).", "r²SCAN relaxation of the stack in the DFT code, 10 runs (397 atoms): 173 to 459 s each on 16 vCPUs (Intel Xeon)."]}